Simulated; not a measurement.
{"formula": "CaMnCoP2", "space_group": "I-4m2", "property": "band gap", "method": {"name": "HSE06, without phonons or spin–orbit coupling", "program": "dft", "known_error": "In our tests HSE06 and r²SCAN disagreed on which magnets are half-metals, as on Co₂MnSi and Co₂FeSi, and we have no test of one spin's gap against measurement."}, "notes": ["The run keeps the crystal's symmetry, so it could miss a gap that needs orbitals or charges to order.", "HSE06 exaggerates a metal's splitting of the spins, and can make a half-metal of one that really has no such gap, or no moments.", "The remaining notes are on the crystal's structure and ground state.", "r²SCAN puts the magnetic metals Cr, Fe and Co too low in energy beside many of their compounds, so one that has been made can seem unstable, most of all where that element is among its competing phases.", "r²SCAN can give a metal moments that are too large, or that the real one lacks, and can choose the wrong order."], "structure": {"cell": {"a": 3.782, "c": 11.282}, "sites": [["Ca", "2a", 0, 0, 0], ["Mn", "2c", 0, 0.5, 0.25], ["Co", "2d", 0, 0.5, 0.75], ["P", "4e", 0, 0, 0.362]], "relaxed_in": "r²SCAN", "starting_structure": "a calculated one from the Open Quantum Materials Database"}, "values": {"band_gap_eV": 0.0, "gap_of_one_spin_eV": 0.74}, "ground_state": {"method": "r²SCAN", "program": "dft", "energy_above_hull_meV_per_atom": 99, "band_gap_eV": 0.0, "magnetic_order": "ferrimagnetic"}, "notes_on_the_results": {"notes": ["It is a half-metal in HSE06: the minority spin has a gap of 0.74 eV, with the Fermi level about 0.5 eV above the gap's lower edge.", "In r²SCAN it isn't a half-metal."]}, "run_times": {"this_property": ["HSE06 single point with band energies, 2 runs (5 atoms, 243 k-points, spin-polarised): 4.1 min (bands at 1 k-point) and 7.0 min (bands at 11 k-points) on 16 vCPUs (AMD EPYC).", "HSE06 single point (5 atoms, 243 k-points, spin-polarised): 74 s on 16 vCPUs (AMD EPYC).", "Together these used 3.3 vCPU-hours."]}}